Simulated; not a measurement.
{"formula": "Bi3AlSb2O11", "space_group": "Pc", "property": "electric field gradients and quadrupole couplings", "method": {"name": "r²SCAN", "program": "dft", "known_error": "In our tests on 74 crystals, 83 quadrupole couplings of various elements lay typically 10% from the measured ones, and within 25% four times in five, though small ones can be far off."}, "notes": ["The gradients are for atoms at rest. Vzz is the tensor's principal value of largest size. A coupling is the size of eQVzz/h, for the isotope's tabulated quadrupole moment Q (Stone, IAEA, INDC(NDS)-0833, 2021, and for Bi arXiv:2503.19488). A site's number counts its element's sites in the structure's order. The gradients are calculated with harder PAW data than usual, which can change the gradients at elements other than Bi by about a tenth.", "Spin–orbit coupling is left out, which can move the gradients at and beside Bi and Sb. In our tests it moved some heavy elements' by next to nothing, and Bi's in Bi₂Se₃ by over half.", "The remaining notes are on the crystal's structure and ground state.", "With spin–orbit coupling a gap in r²SCAN is usually too narrow, so it needn't be nearer the real one than the gap without."], "caution": "Some of these results are doubtful; see the notes after them.", "structure": {"cell": {"a": 9.433, "b": 9.49, "c": 13.389, "beta": 134.95}, "sites": [["Bi", "2a", 0, -0.0121, 0], ["Bi", "2a", 0.029, 0.3617, 0.1106], ["Bi", "2a", 0.2232, 0.0876, 0.3558], ["Bi", "2a", 0.4763, 0.486, 0.9782], ["Bi", "2a", 0.6971, 0.1396, 0.1065], ["Bi", "2a", 0.9997, 0.397, 0.3561], ["Al", "2a", 0.1549, 0.2556, 0.7386], ["Al", "2a", 0.3287, 0.2491, 0.07], ["Sb", "2a", 0.4868, 0.409, 0.7302], ["Sb", "2a", 0.4869, 0.0914, 0.7299], ["Sb", "2a", 0.6446, 0.2518, 0.3855], ["Sb", "2a", 0.8476, 0.2464, 0.7378], ["O", "2a", 0.0489, 0.2463, 0.9474], ["O", "2a", 0.2008, 0.348, 0.3356], ["O", "2a", 0.2722, 0.0981, 0.7267], ["O", "2a", 0.2848, 0.4082, 0.7385], ["O", "2a", 0.3237, 0.0414, 0.0714], ["O", "2a", 0.3369, 0.4588, 0.0711], ["O", "2a", 0.3506, 0.2505, 0.5922], ["O", "2a", 0.3475, 0.2574, 0.2227], ["O", "2a", 0.3626, 0.2587, 0.9457], ["O", "2a", 0.6277, 0.2493, 0.5246], ["O", "2a", 0.6171, 0.244, 0.2223], ["O", "2a", 0.6298, 0.2495, 0.8686], ["O", "2a", 0.6492, 0.0394, 0.3903], ["O", "2a", 0.6544, 0.4616, 0.3918], ["O", "2a", 0.6992, 0.407, 0.7284], ["O", "2a", 0.704, 0.0875, 0.7334], ["O", "2a", 0.7866, 0.3557, 0.1289], ["O", "2a", 0.9395, 0.2414, 0.5275], ["O", "2a", 0.9887, 0.1412, 0.1309], ["O", "2a", 0.984, 0.1525, 0.3352], ["O", "2a", 1.0029, 0.3877, 0.7416], ["O", "2a", 1.0153, 0.1124, 0.7441]], "relaxed_in": "r²SCAN", "starting_structure": "a calculated one from the Materials Project"}, "values": {"sites": {"Bi1": {"Vzz_1e21_V_per_m2": 11.6, "asymmetry": 0.45, "Vzz_axis": "towards a neighbouring O", "isotope": "209Bi", "quadrupole_coupling_size_MHz": 119, "highest_NQR_line_MHz": 19.5}, "Bi2": {"Vzz_1e21_V_per_m2": -58.1, "asymmetry": 0.5, "Vzz_axis": "at 37° to its shortest bond (to O)", "isotope": "209Bi", "quadrupole_coupling_size_MHz": 593, "highest_NQR_line_MHz": 96.8}, "Bi3": {"Vzz_1e21_V_per_m2": -60.7, "asymmetry": 0.4, "Vzz_axis": "at 34° to its shortest bond (to O)", "isotope": "209Bi", "quadrupole_coupling_size_MHz": 619, "highest_NQR_line_MHz": 102}, "Bi4": {"Vzz_1e21_V_per_m2": -16.3, "asymmetry": 0.29, "Vzz_axis": "towards a neighbouring O", "isotope": "209Bi", "quadrupole_coupling_size_MHz": 166, "highest_NQR_line_MHz": 27.5}, "Bi5": {"Vzz_1e21_V_per_m2": -57.6, "asymmetry": 0.49, "Vzz_axis": "at 28° to its shortest bond (to O)", "isotope": "209Bi", "quadrupole_coupling_size_MHz": 588, "highest_NQR_line_MHz": 96.0}, "Bi6": {"Vzz_1e21_V_per_m2": -65.8, "asymmetry": 0.35, "Vzz_axis": "at 34° to its shortest bond (to O)", "isotope": "209Bi", "quadrupole_coupling_size_MHz": 671, "highest_NQR_line_MHz": 111}, "Al1": {"Vzz_1e21_V_per_m2": 1.14, "asymmetry": 0.53, "isotope": "27Al", "quadrupole_coupling_size_MHz": 4.04, "highest_NQR_line_MHz": 1.15}, "Al2": {"Vzz_1e21_V_per_m2": 2.07, "asymmetry": 0.24, "isotope": "27Al", "quadrupole_coupling_size_MHz": 7.35, "highest_NQR_line_MHz": 2.18}, "Sb1": {"Vzz_1e21_V_per_m2": 4.57, "asymmetry": 0.61, "isotope": "121Sb", "quadrupole_coupling_size_MHz": 60.1, "highest_NQR_line_MHz": 16.9}, "Sb2": {"Vzz_1e21_V_per_m2": 5.7, "asymmetry": 0.73, "isotope": "121Sb", "quadrupole_coupling_size_MHz": 74.9, "highest_NQR_line_MHz": 20.7}, "Sb3": {"Vzz_1e21_V_per_m2": -7.57, "asymmetry": 0.96, "isotope": "121Sb", "quadrupole_coupling_size_MHz": 99.4, "highest_NQR_line_MHz": 26.5}, "Sb4": {"Vzz_1e21_V_per_m2": -4.27, "asymmetry": 0.63, "isotope": "121Sb", "quadrupole_coupling_size_MHz": 56.1, "highest_NQR_line_MHz": 15.8}, "O1": {"Vzz_1e21_V_per_m2": 7.62, "asymmetry": 0.38, "isotope": "17O", "quadrupole_coupling_size_MHz": 4.71, "highest_NQR_line_MHz": 1.38}, "O2": {"Vzz_1e21_V_per_m2": 3.57, "asymmetry": 0.33, "isotope": "17O", "quadrupole_coupling_size_MHz": 2.21, "highest_NQR_line_MHz": 0.65}, "O3": {"Vzz_1e21_V_per_m2": 6.19, "asymmetry": 0.7, "isotope": "17O", "quadrupole_coupling_size_MHz": 3.83, "highest_NQR_line_MHz": 1.07}, "O4": {"Vzz_1e21_V_per_m2": 7.13, "asymmetry": 0.33, "isotope": "17O", "quadrupole_coupling_size_MHz": 4.41, "highest_NQR_line_MHz": 1.3}, "O5": {"Vzz_1e21_V_per_m2": 8.02, "asymmetry": 0.22, "isotope": "17O", "quadrupole_coupling_size_MHz": 4.96, "highest_NQR_line_MHz": 1.48}, "O6": {"Vzz_1e21_V_per_m2": 7.72, "asymmetry": 0.34, "isotope": "17O", "quadrupole_coupling_size_MHz": 4.78, "highest_NQR_line_MHz": 1.4}, "O7": {"Vzz_1e21_V_per_m2": -9.09, "asymmetry": 0.63, "isotope": "17O", "quadrupole_coupling_size_MHz": 5.62, "highest_NQR_line_MHz": 1.58}, "O8": {"Vzz_1e21_V_per_m2": 9.53, "asymmetry": 0.47, "isotope": "17O", "quadrupole_coupling_size_MHz": 5.9, "highest_NQR_line_MHz": 1.7}, "O9": {"Vzz_1e21_V_per_m2": -1.64, "asymmetry": 0.84, "isotope": "17O", "quadrupole_coupling_size_MHz": 1.01, "highest_NQR_line_MHz": 0.275}, "O10": {"Vzz_1e21_V_per_m2": 10.9, "asymmetry": 0.45, "isotope": "17O", "quadrupole_coupling_size_MHz": 6.72, "highest_NQR_line_MHz": 1.94}, "O11": {"Vzz_1e21_V_per_m2": 9.12, "asymmetry": 0.45, "isotope": "17O", "quadrupole_coupling_size_MHz": 5.64, "highest_NQR_line_MHz": 1.63}, "O12": {"Vzz_1e21_V_per_m2": -8.81, "asymmetry": 0.68, "isotope": "17O", "quadrupole_coupling_size_MHz": 5.46, "highest_NQR_line_MHz": 1.52}, "O13": {"Vzz_1e21_V_per_m2": 8.87, "asymmetry": 0.58, "isotope": "17O", "quadrupole_coupling_size_MHz": 5.49, "highest_NQR_line_MHz": 1.56}, "O14": {"Vzz_1e21_V_per_m2": 9.57, "asymmetry": 0.56, "isotope": "17O", "quadrupole_coupling_size_MHz": 5.93, "highest_NQR_line_MHz": 1.69}, "O15": {"Vzz_1e21_V_per_m2": 8.98, "asymmetry": 0.6, "isotope": "17O", "quadrupole_coupling_size_MHz": 5.56, "highest_NQR_line_MHz": 1.57}, "O16": {"Vzz_1e21_V_per_m2": 9.7, "asymmetry": 0.62, "isotope": "17O", "quadrupole_coupling_size_MHz": 6.0, "highest_NQR_line_MHz": 1.69}, "O17": {"Vzz_1e21_V_per_m2": 3.17, "asymmetry": 0.71, "isotope": "17O", "quadrupole_coupling_size_MHz": 1.96, "highest_NQR_line_MHz": 0.545}, "O18": {"Vzz_1e21_V_per_m2": 8.32, "asymmetry": 0.64, "isotope": "17O", "quadrupole_coupling_size_MHz": 5.15, "highest_NQR_line_MHz": 1.44}, "O19": {"Vzz_1e21_V_per_m2": 2.97, "asymmetry": 0.83, "isotope": "17O", "quadrupole_coupling_size_MHz": 1.84, "highest_NQR_line_MHz": 0.499}, "O20": {"Vzz_1e21_V_per_m2": 3.25, "asymmetry": 0.8, "isotope": "17O", "quadrupole_coupling_size_MHz": 2.01, "highest_NQR_line_MHz": 0.549}, "O21": {"Vzz_1e21_V_per_m2": -8.13, "asymmetry": 0.77, "isotope": "17O", "quadrupole_coupling_size_MHz": 5.03, "highest_NQR_line_MHz": 1.38}, "O22": {"Vzz_1e21_V_per_m2": 9.09, "asymmetry": 0.72, "isotope": "17O", "quadrupole_coupling_size_MHz": 5.63, "highest_NQR_line_MHz": 1.56}}}, "ground_state": {"method": "r²SCAN", "program": "dft", "energy_above_hull_meV_per_atom": 5, "magnetic_order": "none"}, "notes_on_the_results": {"notes": ["By Löwdin's projections, Bi2's p orbital along the axis of Vzz holds 0.63 electrons, and the two across it 0.48 each on average; Bi3's p orbital along the axis of Vzz holds 0.65 electrons, and the two across it 0.49 each on average; Bi6's p orbital along the axis of Vzz holds 0.66 electrons, and the two across it 0.49 each on average. These counts move charge from anions to cations, so they compare only between sites with like neighbours, and to about 0.03 electron. In our tests an imbalance of under 0.2 electron followed the gradient poorly.", "Where the asymmetry is near 1, Vzz's sign and axis say little.", "The remaining notes are on the crystal's structure and ground state.", "The ground state's band edges weren't searched for again with spin–orbit coupling, so its gap with that may be too wide.", "Without spin–orbit coupling, a wide gap in r²SCAN of an oxide of Bi is typically within about 10% of the measured edge of absorption."]}, "run_times": {"this_property": ["r²SCAN single point with electric field gradients (68 atoms, 54 k-points, 800 eV cutoff): 5.5 min on 16 vCPUs (Intel Xeon).", "r²SCAN single point (68 atoms, 54 k-points): 85 s on 16 vCPUs (AMD EPYC).", "Together these used 1.9 vCPU-hours."]}}